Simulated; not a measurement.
{"formula": "K2Ca6Si4O15", "space_group": "P2/c", "property": "point defect", "of": {"defect": "Ba on K's site"}, "method": {"name": "r²SCAN supercell at one k-point, searched from several starting structures in PBEsol, corrected for its size, and set against HSE06's band edges", "program": "VASP 6.6.1, with our DFT code for the band edges and the permittivity, and pydefect 0.10.1 for the correction"}, "notes": ["Charges from +1 to −1 were calculated, in a supercell of 108 atoms whose images lie 9.2 Å apart. There, at one mean-value k-point, away from Γ, VASP relaxed eleven defect structures with PBEsol, and then, with r²SCAN, the best at each charge that the defect held. A relaxation stops, often at its first step in the second functional, once it is predicted to gain under 4 meV more in the first or 8 meV in the second, and that gain is counted. One that runs out of steps may have up to 50 meV left. The size correction (after Kumagai and Oba) uses a static permittivity of 8.8 to 10.5 by axis.", "This Ba has its usual valence at a charge of +1, so at −1 the last electrons may be trapped on the host's atoms beside it. Only the nearest neighbours are listed, so longer bonds may be left out. HSE06 often makes so wide a gap too narrow, by a few tenths of an eV or, in the widest, by over 2 eV, so levels may lie further from one edge or both than is given, and one just inside the true gap may be missed. The edges' error also passes into the formation energies of charged states, and of those with a shallow or localised carrier.", "The remaining notes are on the crystal's structure and ground state.", "The gap in r²SCAN is typically 20 to 30% too narrow, by our tests."], "caution": "Some of these results are doubtful; see the notes after them.", "structure": {"cell": {"a": 7.381, "b": 5.544, "c": 17.156, "beta": 90.33}, "sites": [["K", "4g", 0.0265, 0.2474, 0.417], ["Ca", "2e", 0, 0.7034, 0.25], ["Ca", "2f", 0.5, 0.6505, 0.25], ["Ca", "4g", 0.2455, 0.261, 0.5909], ["Ca", "4g", 0.4898, 0.2342, 0.4194], ["Si", "4g", 0.2241, 0.2114, 0.2369], ["Si", "4g", 0.2673, 0.2492, 0.9341], ["O", "2e", 0, 0.2574, 0.25], ["O", "4g", 0.0726, 0.252, 0.8876], ["O", "4g", 0.2464, 0.072, 0.7156], ["O", "4g", 0.2751, 0.0256, 0.9979], ["O", "4g", 0.2732, 0.3903, 0.1646], ["O", "4g", 0.2935, 0.4937, 0.9867], ["O", "4g", 0.3224, 0.3141, 0.3129], ["O", "4g", 0.4473, 0.2075, 0.8806]], "relaxed_in": "r²SCAN", "starting_structure": "a calculated one from the Open Quantum Materials Database"}, "values": {"host_band_gap_eV": 6.66, "stable_charges": null, "transition_levels": [{"charges": "+1/0", "above_valence_band_eV": null, "below_conduction_band_eV": null}], "formation_energy_with_fermi_level_at_valence_band_top_eV": {"+1": -3.64, "0": null}, "formation_energy_with_fermi_level_in_mid_gap_eV": -0.31, "growth_for_these_energies": {"favours_the_defect": "most", "chemical_potentials_from_elements_at_0_K_eV": {"Ba": -1.26, "K": 0.0}, "in_equilibrium_with": ["elemental K", "solid Ca₂SiO₄ from the Materials Project", "solid KSi from the Materials Project", "solid Ba₃CaSi₂O₈ from Alexandria"]}}, "ground_state": {"method": "r²SCAN", "program": "our DFT code", "energy_above_hull_meV_per_atom": 0, "magnetic_order": "none"}, "notes_on_the_results": {"notes": ["Aligned by the mean electrostatic potential, HSE06's valence-band top lies 0.80 eV below r²SCAN's, and its conduction-band bottom 0.21 eV above r²SCAN's, whose gap is 5.65 eV with the supercell's settings. Unless it is said below, a deep level stays put while those edges move, so its depth changes by that edge's shift.", "The level (+1/0) isn't settled: at a charge of 0, the search for a trapped electron found only one that has at most a quarter of its orbital on any one atom, and whose depth this method can't give. Such a carrier can still be a small polaron that one atom shares with its neighbours. By r²SCAN or r²SCAN+rVV10, with the self-interaction taken out, most that we examined had over two thirds of their orbital on seven atoms.", "At a charge of +1, it has 9 O at 2.67 to 3.09 Å and 2 Si at 3.27 to 3.31 Å, where K had 9 O at 2.71 to 3.20 Å and 2 Si at 3.22 to 3.29 Å. At a charge of −1, it has 9 O at 2.73 to 3.02 Å and 3 Si at 3.11 to 3.37 Å, where K had 9 O at 2.71 to 3.20 Å and 3 Si at 3.22 to 3.36 Å.", "At a charge of −1 the extra electrons spread widely from each of the search's usual starting structures that settled in PBEsol, whose conduction band lies too low. So four distorted starting structures were relaxed again at a k-point where that band lies 0.60 eV higher. The lowest structure that kept those electrons localised was relaxed in r²SCAN at the usual k-point, and kept them there too.", "These further numbers aren't settled. A state at a charge of 0 isn't counted, since a carrier might trap itself more deeply. If it is counted, then by r²SCAN's own states, at +1, 0 and −1, the metastable (+1/0) lies 0.17 eV below the conduction-band bottom. At a charge of 0 the search for a trapped electron found one that is bound by 0.85 eV, but only 22% of it lies on its leading atom. The distortion that traps the electron costs 2.70 eV, so that its light would peak at 3.11 eV.", "At a charge of −1, but for the move of the conduction-band bottom to HSE06's, electrons are bound hardly more deeply than in the perfect crystal, if at all, and may lie on the host. So that charge isn't counted. Whether a charge more negative than 0 is stable isn't known, since that turns on an energy that this method can't give.", "These numbers aren't settled, and are only for information. The charges that came out stable are +1 and −1. With the Fermi level at the valence-band top, the formation energy came out at 2.95 eV or less at a charge of 0 and 8.61 eV at −1. A bound isn't a run's energy, but that of the next charge with a weakly bound carrier added. Counted from the valence-band top, the runs put the level (+1/−1) at 6.12 eV.", "O₂ is taken as no richer than at 1000 K and 1 bar, and all else is at 0 K. With the Fermi level less than 3.64 eV above the valence-band top its energy is below zero, so it would form until it had pushed the Fermi level back."], "on_the_method": {"known_error": "Twenty donors' levels were 0.15 eV from measured ones on average, but the seven deeper than 0.1 eV were 0.4 off and the worst 1.4; formation energies were 0.5 eV off for Schottky and Frenkel pairs, nearly all in halides, and a like calculation of neutral oxygen vacancies was 0.8 eV off."}}, "run_times": {"this_property": ["Our DFT code, r²SCAN single point (54 atoms, 12 k-points): 25 s on 4 vCPUs (AMD EPYC).", "Our DFT code, HSE06 single point with band energies (54 atoms, 8 k-points, bands at 3 k-points): 7.2 min on 16 vCPUs (AMD EPYC).", "Our DFT code, r²SCAN single point with band energies (54 atoms, 24 k-points, bands at 4 k-points): 17 s on 16 vCPUs (AMD EPYC).", "Our DFT code, r²SCAN DFPT Γ-point phonons, permittivity and Born charges with their ground state (54 atoms, 12 k-points, further k-points of its own for the field's response): 3.1 min on 16 vCPUs (AMD EPYC).", "pydefect, finite-size charge corrections, 17 runs: 3 to 8 s each on 4 vCPUs (AMD EPYC), summing to 68 s.", "Its runs, timed or not, include those on the perfect crystal, and any on an element, but not those behind its hull of competing phases."]}}